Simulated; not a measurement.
{"step": "MoH2* + H* → MoH* + H2*", "face": "Mo₅Si₃(110)", "about": "Part of a network of reactions for the thermal atomic layer deposition of Mo5Si3 on itself. The slab was cut from the crystal at rev-vdW-DF2's lattice (a = 9.661, c = 4.905 Å), and is 6.8 Å thick, with its lowest 39% of atoms held and Si outermost. In rev-vdW-DF2 it had the lowest surface energy of 18 endings of 3 low-index faces that aren't polar, each in its smallest cell, at chemical potentials midway between those of the film's equilibria with its two neighbouring solids. In rev-vdW-DF2's tests of this slab with Cl, CO and an adatom, a finer k-mesh than the energies' moved an energy of adsorption by up to 0.01 eV (0.7%), a wider cell (where the site was the same) by 0.010 eV (0.5%), and more held layers by 0.11 eV (5.8%), where the percentages are of those energies' mean size.", "method": "Plane-wave PAW DFT in our DFT code. rev-vdW-DF2 made the structures and vibrations, from starts that learned potentials proposed, and r²SCAN+rVV10, optB88-vdW and RPBE are single points on those structures. optB88-vdW is close kin to rev-vdW-DF2, so their agreement shows little, and RPBE has no dispersion, so it binds large fragments too weakly. A star marks what is adsorbed. Each fragment is alone in its cell on a clean face, where a film that grows is crowded and rough. Energies are electronic, with no zero-point energy unless they say so. The slab is Mo30Si24, with its lowest 21 atoms held, in a cell of 1.01 nm² by 25 Å, with a dipole correction. Its k-mesh is 2×2 shifted for structures and 3×3 for energies, which are extrapolated from a Gaussian smearing of 0.2 eV. Each energy had a search for lower electronic states. rev-vdW-DF2's also tested for a magnet, and the other methods have spin only where it found one. Wavenumbers are with the slab held still, so by the reduced mass the stretch of a bond to one of its atoms is too low, by up to about half where that atom is much the lighter. Reactants and products are each at their lowest found, and apart, from runs that aren't among those timed here. For a metal complex that any cycle doses, a whole silane, H2, O2, O3 and N2O, that is only among the forms in which it lands from the gas. Atoms count as bonded within 1.22 times the sum of their covalent radii plus 0.1 Å, and hollows of different stacking aren't told apart.", "search": "The learned potential PET-MAD began 36 scans and 80 guesses with the bonds half made, and refined the lowest. Another learned potential climbed from 32 copies of the lowest tops. DFT tried 2 of the lowest paths, and a lower one may exist. Moves between sites and conformers are taken to be faster than the step. One calculator jumped between all these structures, which is the likely cause of any warning on its trajectory's energy.", "known_errors": ["Against 15 barriers of small molecules on Ru, Rh, Ir and NiAl, derived from measurements (three are those of functionals that match molecular beams, one of them RPBE), the mean absolute error was 0.41 eV (46% of the mean size) in rev-vdW-DF2, 0.50 (55%) in r²SCAN+rVV10, 0.35 (39%) in optB88-vdW and 0.16 (18%) in RPBE. On average rev-vdW-DF2 put the 7 from the gas 0.56 eV (77%) too low, the 5 splittings on the surface 0.29 eV (31%) too low and the 3 recombinations 0.28 eV (22%) too high. In rev-vdW-DF2, 29 differences between them of over 0.2 eV (0.87 on average) were 58% off, and 86% had the right sign. So rev-vdW-DF2 missed our pass mark (0.2 eV and 25%, with differences under 50% off and 85% right in sign). RPBE met it. Trends between faces are barely tested. No measured case had a halogen, a precursor or a large ligand, or was on Mo or a silicide.", "In all 26 whole reactions that were checked against tabulated enthalpies (of metal halides, carbonyls and RuO₄), all four methods put the way from the gaseous precursor to the film too far uphill, by a mean 1.6 to 1.9 eV a molecule (47% to 57% of the mean size). Their spread doesn't show this error, and how it's shared among the steps is unknown.", "A random 162 steps were searched again on PET-MAD alone, about three times as hard and from another seed. In rev-vdW-DF2 its top was over 0.1 eV lower (about 14% of a typical barrier) in 24, and that much higher in 11. Only 10 of the lower ones were converged saddles that lead to the products, and those were at most 0.5 eV lower.", "As a test of the program alone, VASP made r²SCAN+rVV10 single points on the same structures for 1099 steps of smaller fragments without spin. Its barriers differed from our DFT code's by a mean 0.004 eV (0.6% of their mean size), and by at most 0.03."], "outcome": "The top is a saddle that was converged on DFT's forces, with a negative curvature along its mode. DFT relaxations from its two sides gave the structures before and after it. Those could stop at 0.05 eV/Å, so either may be a shelf and no true minimum.", "top_above_the_reactants_eV": {"r²SCAN+rVV10": 2.19, "optB88-vdW": 1.95, "RPBE": 1.93}, "reaction_energy_eV": {"rev-vdW-DF2": 0.97, "r²SCAN+rVV10": 1.07, "optB88-vdW": 0.91, "RPBE": 0.78, "range": "0.29 eV, 31% of their mean size (0.16 eV without RPBE)", "signs": "agree"}, "rates": {"about": "By transition-state theory, at kT/h over the highest in free energy of the top and the two sides, with no tunnelling, diffusion or count of equivalent paths. Where two fragments meet, a constant is per site, and is to be multiplied by both coverages. The adsorbate's atoms vibrate harmonically on a rigid slab, with imaginary modes and those under 50 cm⁻¹ raised to that, which understates the entropy of what is loosely bound.", "°C": [200, 300, 400], "forward": {"rev-vdW-DF2_zero_point_change_to_the_top_eV": 0.01, "rev-vdW-DF2_prefactor_over_the_top_at_300_°C_per_s": "5.2e+12", "log10_rate_constant_per_s": {"rev-vdW-DF2": [-9.0, -5.2, -2.5], "r²SCAN+rVV10": [-10.8, -6.7, -3.8], "optB88-vdW": [-8.2, -4.5, -1.9], "RPBE": [-8.0, -4.4, -1.8], "range": [2.8, 2.3, 2.0], "range_without_RPBE": [2.6, 2.2, 1.9]}}, "backward": {"rev-vdW-DF2_zero_point_change_to_the_top_eV": 0.07, "rev-vdW-DF2_prefactor_over_the_top_at_300_°C_per_s": "4.9e+09", "log10_rate_constant_per_s": {"rev-vdW-DF2": [-2.0, -0.1, 1.2], "r²SCAN+rVV10": [-2.7, -0.7, 0.7], "optB88-vdW": [-1.8, 0.0, 1.3], "RPBE": [-3.1, -1.0, 0.4], "range": [1.3, 1.0, 0.9], "range_without_RPBE": [0.9, 0.7, 0.6]}}}, "in_rev-vdW-DF2": {"apart": {"MoH2*": "Mo to 3 Mo and 3 Si; H to 1 Mo (×2)", "H*": "H to 2 Mo", "MoH*": "Mo to 3 Mo and 3 Si; H to 1 Mo", "H2*": "no bond to the slab"}, "along_the_path": {"before": {"eV_against_the_top_on_the_structures_mesh": -0.21, "parting_Mo1–H2_Å": 2.17, "forming_H2–H4_Å": 2.16, "bonded": "Mo to 1 Mo and 2 Si; H to 2 Mo; H to 1 Mo and 1 Si"}, "top": {"eV_against_the_top_on_the_structures_mesh": 0.0, "parting_Mo1–H2_Å": 2.38, "forming_H2–H4_Å": 0.95, "bonded": "Mo to 1 Mo and 3 Si; H to 1 Mo (×2)"}, "after": {"eV_against_the_top_on_the_structures_mesh": -0.79, "parting_Mo1–H2_Å": 2.84, "forming_H2–H4_Å": 0.91, "bonded": "Mo to 3 Mo and 3 Si; H to 1 Mo (×2)"}}, "at_the_top": {"bonds_to_the_slab_Å": {"Mo1–Mo(s)": [2.25], "Mo1–Si(s)": [2.45, 2.66, 3.15], "H2–Mo(s)": [1.88], "H4–Mo(s)": [1.82]}, "own_bonds_Å": {"Mo1–H3": 1.72, "H2–H4": 0.95}, "bader_charge_e": -0.08, "bader_charges_e": {"Mo1": 0.46, "H2": -0.14, "H3": -0.32, "H4": -0.07}, "work_function_eV": {"clean": 4.92, "with_it": 4.61}, "d_band_centre_of_the_bonded_atoms_when_clean_eV": -0.32, "largest_move_of_a_slab_atom_Å": 0.27, "wavenumbers_cm-1": "14i 131 236 411 479 524 545 583 894 1559 1777 1911", "structure_Å": "Mo1 0.00 0.00 1.12; H2 -2.05 -1.20 0.99; H3 -1.26 0.85 1.90; H4 -2.98 -1.39 0.93; Si(s) 0.32 -2.42 -0.87; Mo(s) -0.57 0.26 -1.05; Si(s) -0.03 2.48 0.16; Si(s) 1.97 1.04 0.10; Mo(s) -2.44 -1.77 -0.76"}}, "run_times": ["a search for a fragment's poses with the learned potential PET-MAD (57 atoms): 402 s on 16 vCPUs (Intel Xeon).", "a search for a step's saddles with the learned potential PET-MAD (58 atoms): 2,239 s on 16 vCPUs (Intel Xeon).", "rev-vdW-DF2 search for a saddle and its ends in our DFT code, with the learned potential PET-MAD choosing the steps, 2 runs (58 atoms): 1,345 to 5,598 s each on 16 vCPUs (Intel Xeon).", "rev-vdW-DF2 relaxation of a slab in our DFT code (54 atoms): 20 s on 16 vCPUs (AMD EPYC).", "rev-vdW-DF2 single point on a slab in our DFT code, with a search for lower electronic states, 3 runs (54 to 58 atoms): 17 to 155 s each on 16 vCPUs (AMD EPYC, Intel Xeon).", "r²SCAN+rVV10 single point on a slab in our DFT code, with a search for lower electronic states, 2 runs (54 to 58 atoms): 51 to 166 s each on 16 vCPUs (AMD EPYC, Intel Xeon).", "optB88-vdW single point on a slab in our DFT code, with a search for lower electronic states, 2 runs (54 to 58 atoms): 27 to 41 s each on 16 vCPUs (AMD EPYC, Intel Xeon).", "RPBE single point on a slab in our DFT code, with a search for lower electronic states, 2 runs (54 to 58 atoms): 19 to 41 s each on 16 vCPUs (AMD EPYC, Intel Xeon).", "searches for saddles and their ends with a learned potential, and not DFT (58 atoms): 18 s on one shared H100.", "rev-vdW-DF2 force constants of an adsorbate by finite differences in our DFT code (58 atoms): 195 s on 16 vCPUs (AMD EPYC)."]}